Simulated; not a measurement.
{"material": "amorphous SiO₂/largely crystalline HfO₂ with an oxide layer of 75% Ta and 25% Nb", "family": "dipole layers between amorphous silica and largely crystalline hafnia", "design": {"dopant": "Ta", "codopant": "Nb", "share": 25}, "added_cations_1e14_per_cm2": {"Nb": 1.81, "Ta": 5.44}, "method": "Learned potentials made this structure. NEP89 quenched the two films, and PET-MAD relaxed them, and then, with every mass set to 25 u, melted the middle of the stack at 5000 K, held it at 3200 K for 4.5 ps, cooled it to 1400 K in 9 ps and then to 100 K, and relaxed it. r²SCAN at 500 eV (PAW, Γ point, dipole correction) then relaxed it for up to 12 steps, towards 0.12 eV/Å. Atoms tagged 0 stayed where the potentials put them, and those tagged 2 moved as one body. The undoped stacks' and crystalline oxides' values were calculated beforehand in the DFT code, with the same PAW files. A threshold shift is the vacuum step of a blank, which is the same stack with a layer of HfO₂, less this stack's.", "check_against_measurements": "This method missed its check: for six elements, differences between mean shifts were 0.32 V off, where 0.25 was allowed and predicting no change gives 0.44. That supports a large change's direction, and not its size. The other quantities are unchecked. No measured shift was compared for Nb.", "limits": "There is no silicon channel, gate metal or fixed charge, and the layer was put at the interface by hand. The potentials have no explicit long-range electrostatics. PET-MAD's energies favour large dipoles more than r²SCAN's do, so it probably exaggerates differences between layers. The slab's free faces can set its gap. The melt's height is fixed by an assumed volume for each oxide, which the added thickness mostly repeats.", "note": "This is one small glass. Its step scatters from glass to glass by 0.6 to 1.2 V, depending on the layer, so only the mean of many is a prediction. A state's shares are as the DFT code divides it among the atoms, and another division would give other shares.", "zero_of_the_shifts": "The blank only adds HfO₂ to HfO₂, which should shift nothing, yet its vacuum step lies 0.26 ± 0.05 V from that of the stack with no layer, for an unknown cause. So the zero of these shifts is unsure by about that much, and those from the blank were mostly more negative than the measured ones. This layer's mean shift is negative from the blank and positive from the stack with no layer, so the calculation doesn't show which way it moves a threshold.", "threshold_shift_of_all_cells_V": {"mean": -0.196, "standard_error": 0.076, "cells": 127, "mean_from_the_stack_with_no_layer": 0.067}, "r2SCAN": {"vacuum_step_hafnia_less_silica_eV": -0.688, "slab_gap_eV": 3.278, "highest_filled_state_shares": {"O": 0.95, "Si": 0.0, "Hf": 0.05, "Ta": 0.0, "Nb": 0.0}, "lowest_empty_state_shares": {"O": 0.33, "Si": 0.01, "Hf": 0.03, "Ta": 0.14, "Nb": 0.5}, "threshold_shift_V": -0.708, "largest_force_left_eV_per_angstrom": 0.049, "dopants": {"Nb": {"effective_coordination_number": 4.51, "oxygen_bond_angstrom": 1.894, "share_of_its_oxygens_on_Si": 0.1, "share_of_its_oxygens_on_Hf": 0.4}, "Ta": {"effective_coordination_number": 5.02, "oxygen_bond_angstrom": 1.941, "share_of_its_oxygens_on_Si": 0.2, "share_of_its_oxygens_on_Hf": 0.57}}, "Si_O_Si_bridges": 45, "oxygens_on_one_Si": 6, "O_O_bonds": 0}, "structure_from_the_learned_potentials": {"cell_angstrom": [10.5, 10.5, 30.0], "elements": "O O Si O Si O O O O O Si Si O O O O O O O Si O O Si O O O O O Si O O O O Si O Si O Si O O Si O O O Si O O O Si O Si Si Si Si Si O O O O O O O O O Si Si Si Si O Si O Si O O O Hf O O O O O O O Hf Hf O O O O O Hf Hf O O O O O O Hf Hf O O Hf O Hf O O Hf Hf O Hf Hf O O Hf O Hf O O Hf O O O O O O Hf O Hf O O Hf O O O Hf O Hf Hf O O Hf Hf O O O O O O O O O O O Ta Nb Ta O Nb O Ta Ta O O Ta O O O Ta O O O", "tags": "1110110010000111110001001100101010111010100110110100000000110000011111112122121211122221112122111121111112211221122212222121222211221112112221121111111111111111111111111111", "positions_angstrom": [[4.095, 3.184, 10.833], [0.088, 4.19, 9.925], [1.209, 0.709, 9.345], [2.556, 7.418, 8.809], [3.349, 1.748, 11.186], [7.512, 2.161, 13.513], [2.048, 0.667, 7.982], [3.734, 3.728, 6.048], [1.267, 9.672, 9.897], [0.396, 8.59, 7.764], [4.088, 7.032, 8.458], [5.14, 9.681, 6.929], [4.251, 5.845, 7.371], [2.77, 1.667, 12.692], [0.796, 1.019, 17.07], [10.448, 5.539, 12.171], [0.402, 7.234, 10.11], [2.019, 4.134, 11.854], [7.866, 5.01, 7.659], [4.957, 4.532, 6.732], [5.914, 10.472, 8.131], [8.302, 10.396, 9.308], [1.022, 4.642, 8.622], [4.654, 8.32, 7.668], [4.214, 0.409, 10.838], [6.284, 9.133, 10.314], [7.579, 8.41, 7.96], [7.849, 2.363, 8.398], [0.449, 4.121, 11.579], [9.134, 9.117, 5.887], [7.935, 4.583, 12.549], [1.551, 3.405, 7.71], [7.129, 4.457, 10.011], [1.189, 8.236, 9.112], [4.596, 8.447, 11.949], [10.027, 6.929, 11.439], [0.241, 8.314, 17.9], [7.139, 3.821, 8.478], [3.739, 5.865, 11.63], [9.204, 5.132, 5.516], [3.173, 4.56, 10.851], [6.347, 9.361, 5.854], [3.873, 10.435, 6.256], [2.473, 4.956, 9.43], [5.296, 9.837, 11.395], [7.524, 7.031, 5.773], [6.251, 6.325, 11.88], [10.249, 1.413, 9.256], [2.306, 0.413, 6.398], [2.015, 1.714, 10.289], [7.704, 5.474, 6.11], [7.001, 9.549, 8.954], [0.225, 5.644, 5.904], [2.143, 3.384, 6.168], [7.676, 8.526, 6.334], [5.615, 3.677, 7.949], [6.231, 4.824, 5.704], [2.024, 1.841, 5.665], [5.02, 6.838, 9.723], [8.055, 1.898, 10.932], [0.423, 7.21, 5.448], [0.58, 5.734, 7.497], [1.295, 9.807, 5.732], [1.266, 4.502, 5.339], [0.193, 8.676, 6.172], [4.891, 6.947, 11.334], [7.461, 5.455, 11.249], [8.653, 1.442, 9.484], [8.541, 6.61, 10.877], [7.631, 1.101, 12.28], [5.125, 10.254, 18.376], [1.285, 1.88, 13.355], [9.175, 6.832, 22.826], [8.255, 8.278, 14.302], [7.425, 9.585, 24.6], [5.678, 8.296, 24.22], [2.538, 7.845, 18.894], [2.179, 4.312, 22.636], [0.526, 8.188, 20.668], [3.929, 1.902, 24.659], [7.599, 0.199, 20.867], [2.254, 5.473, 19.152], [3.988, 5.344, 21.032], [9.181, 3.053, 24.224], [0.427, 0.468, 23.126], [5.683, 4.304, 22.64], [0.431, 1.902, 24.653], [8.736, 10.462, 12.49], [3.853, 2.836, 20.72], [3.713, 0.22, 20.944], [9.176, 8.297, 24.219], [9.216, 9.423, 20.544], [3.922, 9.586, 24.594], [7.426, 7.144, 24.647], [5.623, 2.355, 19.058], [2.938, 9.285, 16.386], [1.709, 2.494, 14.819], [6.488, 5.819, 14.702], [7.427, 5.713, 23.12], [7.638, 1.468, 19.281], [5.563, 7.42, 18.876], [7.342, 4.637, 17.64], [3.827, 1.247, 19.268], [0.429, 2.934, 20.648], [2.337, 9.219, 20.582], [3.924, 7.146, 24.646], [3.927, 4.342, 24.592], [2.186, 4.011, 20.537], [0.455, 1.4, 19.24], [0.422, 9.587, 24.591], [3.925, 5.715, 23.12], [7.307, 6.471, 18.902], [7.393, 5.417, 20.746], [7.431, 1.9, 24.661], [3.928, 0.468, 23.132], [0.429, 4.343, 24.588], [5.656, 3.559, 17.304], [5.681, 9.555, 22.642], [2.178, 6.835, 22.822], [5.681, 3.05, 24.227], [2.18, 1.582, 22.838], [7.537, 2.93, 20.656], [5.677, 6.828, 22.83], [0.392, 5.468, 20.971], [2.174, 9.558, 22.636], [9.179, 4.307, 22.637], [2.18, 3.054, 24.222], [5.68, 1.579, 22.845], [0.626, 6.804, 19.254], [0.448, 0.241, 20.95], [9.178, 1.583, 22.84], [7.428, 0.465, 23.133], [7.11, 1.761, 17.271], [7.87, 7.278, 17.096], [2.208, 2.577, 18.806], [2.176, 8.298, 24.216], [10.22, 8.143, 12.504], [5.623, 3.888, 20.593], [0.426, 5.717, 23.114], [7.432, 4.341, 24.595], [9.171, 9.558, 22.64], [9.246, 4.174, 20.476], [9.343, 4.245, 17.033], [0.427, 7.147, 24.642], [8.749, 2.95, 15.557], [9.277, 0.211, 18.927], [5.687, 0.546, 15.33], [3.711, 3.882, 16.688], [8.467, 7.815, 19.764], [3.835, 7.889, 20.982], [0.139, 2.799, 12.514], [6.22, 0.27, 12.337], [3.656, 1.314, 17.014], [2.06, 10.444, 18.924], [1.156, 9.617, 16.942], [7.403, 1.405, 15.417], [9.783, 9.519, 13.761], [5.188, 4.932, 18.896], [7.12, 7.437, 15.458], [6.237, 3.347, 15.353], [3.959, 6.714, 19.563], [2.222, 2.758, 16.627], [8.65, 0.134, 15.162], [9.54, 5.471, 18.773], [7.677, 4.295, 14.404], [0.366, 9.114, 15.346], [5.62, 8.498, 15.932], [0.596, 0.432, 13.518], [4.665, 10.074, 16.611], [8.924, 5.371, 15.347], [9.267, 2.788, 18.746], [0.808, 3.955, 16.987]]}, "structure_after_r2SCAN": {"cell_angstrom": [10.5, 10.5, 30.0], "elements": "O O Si O Si O O O O O Si Si O O O O O O O Si O O Si O O O O O Si O O O O Si O Si O Si O O Si O O O Si O O O Si O Si Si Si Si Si O O O O O O O O O Si Si Si Si O Si O Si O O O Hf O O O O O O O Hf Hf O O O O O Hf Hf O O O O O O Hf Hf O O Hf O Hf O O Hf Hf O Hf Hf O O Hf O Hf O O Hf O O O O O O Hf O Hf O O Hf O O O Hf O Hf Hf O O Hf Hf O O O O O O O O O O O Ta Nb Ta O Nb O Ta Ta O O Ta O O O Ta O O O", "tags": "1110110010000111110001001100101010111010100110110100000000110000011111112122121211122221112122111121111112211221122212222121222211221112112221121111111111111111111111111111", "positions_angstrom": [[4.067, 3.103, 10.852], [0.083, 4.148, 9.906], [1.186, 0.697, 9.328], [2.556, 7.418, 8.809], [3.293, 1.676, 11.174], [7.447, 2.023, 13.479], [2.048, 0.667, 7.982], [3.734, 3.728, 6.048], [1.248, 9.668, 9.895], [0.396, 8.59, 7.764], [4.088, 7.032, 8.458], [5.14, 9.681, 6.929], [4.251, 5.845, 7.371], [2.69, 1.534, 12.667], [0.677, 0.705, 17.047], [10.437, 5.463, 12.148], [0.403, 7.197, 10.08], [2.0, 4.074, 11.863], [7.866, 5.01, 7.659], [4.957, 4.532, 6.732], [5.914, 10.472, 8.131], [8.3, 10.384, 9.308], [1.022, 4.642, 8.622], [4.654, 8.32, 7.668], [4.108, 0.318, 10.775], [6.248, 9.102, 10.28], [7.579, 8.41, 7.96], [7.849, 2.363, 8.398], [0.436, 4.044, 11.563], [9.134, 9.117, 5.887], [7.895, 4.481, 12.544], [1.551, 3.405, 7.71], [7.105, 4.417, 10.014], [1.189, 8.236, 9.112], [4.562, 8.386, 11.917], [10.026, 6.846, 11.397], [0.125, 7.962, 17.818], [7.139, 3.821, 8.478], [3.764, 5.776, 11.639], [9.204, 5.132, 5.516], [3.16, 4.492, 10.863], [6.347, 9.361, 5.854], [3.873, 10.435, 6.256], [2.467, 4.935, 9.45], [5.222, 9.78, 11.339], [7.524, 7.031, 5.773], [6.264, 6.3, 11.88], [10.232, 1.397, 9.2], [2.306, 0.413, 6.398], [1.963, 1.72, 10.271], [7.704, 5.474, 6.11], [7.001, 9.549, 8.954], [0.225, 5.644, 5.904], [2.143, 3.384, 6.168], [7.676, 8.526, 6.334], [5.615, 3.677, 7.949], [6.231, 4.824, 5.704], [2.024, 1.841, 5.665], [5.01, 6.793, 9.721], [8.06, 1.848, 10.93], [0.423, 7.21, 5.448], [0.58, 5.734, 7.497], [1.295, 9.807, 5.732], [1.266, 4.502, 5.339], [0.193, 8.676, 6.172], [4.888, 6.883, 11.334], [7.454, 5.39, 11.265], [8.647, 1.431, 9.472], [8.542, 6.518, 10.847], [7.58, 0.998, 12.226], [5.025, 9.933, 18.29], [1.192, 1.721, 13.31], [9.018, 6.433, 22.781], [8.236, 7.996, 14.271], [7.268, 9.186, 24.555], [5.521, 7.897, 24.175], [2.394, 7.488, 18.85], [2.022, 3.914, 22.592], [0.371, 7.828, 20.603], [3.772, 1.503, 24.614], [7.452, -0.165, 20.817], [2.099, 5.116, 19.123], [3.832, 4.962, 20.989], [9.024, 2.655, 24.18], [0.27, 0.07, 23.081], [5.526, 3.905, 22.595], [0.274, 1.504, 24.608], [8.597, 10.282, 12.434], [3.7, 2.456, 20.682], [3.567, -0.165, 20.878], [9.019, 7.898, 24.174], [9.068, 9.072, 20.502], [3.765, 9.188, 24.549], [7.269, 6.746, 24.602], [5.478, 2.0, 19.024], [2.84, 8.947, 16.331], [1.578, 2.272, 14.803], [6.35, 5.569, 14.66], [7.27, 5.314, 23.075], [7.474, 1.104, 19.237], [5.388, 7.055, 18.809], [7.174, 4.308, 17.631], [3.686, 0.888, 19.225], [0.266, 2.572, 20.598], [2.194, 8.842, 20.543], [3.767, 6.748, 24.601], [3.77, 3.943, 24.547], [2.035, 3.64, 20.496], [0.289, 1.05, 19.198], [0.266, 9.189, 24.546], [3.768, 5.317, 23.075], [7.15, 6.135, 18.871], [7.224, 5.041, 20.7], [7.274, 1.501, 24.616], [3.77, 0.07, 23.087], [0.272, 3.944, 24.543], [5.491, 3.23, 17.277], [5.524, 9.156, 22.597], [2.021, 6.436, 22.777], [5.524, 2.652, 24.182], [2.023, 1.184, 22.793], [7.384, 2.551, 20.618], [5.52, 6.43, 22.785], [0.234, 5.1, 20.922], [2.017, 9.16, 22.591], [9.022, 3.909, 22.592], [2.023, 2.655, 24.177], [5.523, 1.18, 22.8], [0.472, 6.45, 19.206], [0.301, -0.125, 20.898], [9.021, 1.184, 22.796], [7.272, 0.067, 23.088], [6.954, 1.441, 17.214], [7.739, 6.978, 17.093], [2.063, 2.222, 18.785], [2.019, 7.9, 24.171], [10.206, 8.049, 12.46], [5.473, 3.516, 20.556], [0.269, 5.319, 23.07], [7.274, 3.942, 24.55], [9.014, 9.159, 22.595], [9.082, 3.814, 20.437], [9.189, 3.931, 17.023], [0.27, 6.748, 24.597], [8.591, 2.691, 15.549], [9.126, -0.146, 18.874], [5.504, 0.31, 15.237], [3.554, 3.578, 16.656], [8.3, 7.463, 19.756], [3.675, 7.505, 20.962], [0.112, 2.703, 12.465], [6.117, 0.267, 12.247], [3.511, 0.999, 16.982], [1.904, 10.074, 18.869], [1.071, 9.299, 16.933], [7.212, 1.171, 15.356], [9.673, 9.365, 13.731], [4.999, 4.557, 18.86], [7.084, 7.15, 15.417], [6.099, 3.088, 15.32], [3.8, 6.346, 19.528], [2.075, 2.455, 16.622], [8.47, -0.095, 15.078], [9.359, 5.146, 18.75], [7.548, 4.065, 14.378], [0.259, 8.954, 15.297], [5.596, 8.248, 15.85], [0.472, 0.289, 13.435], [4.553, 9.761, 16.529], [8.77, 5.13, 15.366], [9.1, 2.446, 18.701], [0.652, 3.641, 17.004]]}, "run_times": ["melt and quench of 2 cells with the learned potential PET-MAD, 64 runs (172 atoms): 3,466 to 6,627 s each on 4 vCPUs (AMD EPYC, Intel Xeon).", "r²SCAN relaxation, 128 runs (172 atoms): 137 to 808 s each on 16 vCPUs (AMD EPYC, Intel Xeon).", "HSE06 single point, 4 runs (172 atoms): 474 to 618 s each on 16 vCPUs (AMD EPYC)."]}